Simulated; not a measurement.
{"formula": "Ba2YbIrO6", "space_group": "Fm-3m", "property": "relaxed structure and formation energy", "method": {"name": "r²SCAN", "program": "our DFT code", "known_error": "On oxides and halides in our tests, it missed measured formation enthalpies by 0.07 eV per atom and volumes by 1% on average. Its competing phases and elements may have used any of our builds. Put on one zero, their energies agreed within 0.13 meV per atom in nine of ten, but about one magnetic run in fifty ended in another state."}, "notes": ["A learned potential took the relaxation's first steps, and DFT finished it. No distortion of lower symmetry was looked for, except any that an order of spins or orbitals brings, so the crystal may be unstable against one.", "The values with spin–orbit coupling rest on a further run, with no atom moved and the spins started along c. All the others leave it out. In our tests on six compounds, our DFT code and VASP differed by 0.01 eV per atom on average in the coupling's effect on the formation energy.", "The hull is built from a list of measured and predicted phases of these elements, in the same method. Most of those were relaxed by a learned potential and then loosely by DFT, which in a few left the potential's cell as it was.", "In our tests the cohesive energies of 22 transition metals missed by 0.4 eV per atom on average, and a compound carries its elements' errors in proportion.", "The states at the Fermi level are averaged over about 0.1 eV.", "The formation energy is relative to bcc Ba, fcc Yb, fcc Ir and O₂ molecules.", "Our list of phases has no other structure of this formula, so none was compared.", "r²SCAN binds trivalent Yb too weakly, by about 0.6 eV for each Yb atom beyond its usual error, and divalent YbCl₂ by 0.4, in our tests against measurement. It also puts Yb's filled 4f levels too high, which narrows the gap of a compound of divalent Yb or closes it.", "The magnetic orders were compared without spin–orbit coupling, which is strong on Ir, and can change which is lowest.", "r²SCAN can give a metal moments that are too large, or that the real one lacks, and can choose the wrong order."], "caution": "Some of these results are doubtful; see the notes after them.", "values": {"formation_energy_eV_per_atom": -2.541, "energy_above_hull_meV_per_atom": 0, "cohesive_energy_eV_per_atom": 5.57, "band_gap_eV": 0.0, "states_at_fermi_level_per_eV_per_atom": 0.29, "unenhanced_sommerfeld_coefficient_mJ_per_K2_per_mol_of_atoms": 0.69, "density_g_per_cm3": 8.53, "volume_Å3_per_atom": 14.33, "magnetic_order": "ferromagnetic", "kind_of_order_is_decided_in_this_method": true, "net_moment_μB_per_formula_unit": 3.0, "formation_energy_with_spin_orbit_eV_per_atom": -2.566, "band_gap_with_spin_orbit_eV": 0.0, "states_at_fermi_level_with_spin_orbit_per_eV_per_atom": 0.3, "dimensions_of_bonding": 3, "is_polar": false, "nearest_neighbours_Å": {"Ir–O": 1.96, "Yb–O": 2.19, "Ba–O": 2.94}, "neighbours": {"Ba": "12 O at 2.94 Å [BaO₁₂ cuboctahedron]", "Yb": "6 O at 2.19 Å [YbO₆ octahedron]", "Ir": "6 O at 1.96 Å [IrO₆ octahedron]", "O": "1 Ir at 1.96 Å, 1 Yb at 2.19 Å and 4 Ba at 2.94 Å"}, "shortest_distances_of_other_pairs_Å": {"Ba–Yb": 3.6, "Ba–Ir": 3.6}, "lowest_mixture_of_other_formulas": [{"formula": "Ba4YbIr3O12", "space_group": "C2/m", "share_of_atoms": 0.462, "formation_energy_eV_per_atom": -2.19, "structure_is_by_analogy": true}, {"formula": "Ba11Ir4O24", "space_group": "I4_1/a", "share_of_atoms": 0.3, "formation_energy_eV_per_atom": -2.172, "structure_is_by_analogy": true}, {"formula": "BaYb2O4", "space_group": "Pnma", "share_of_atoms": 0.162, "formation_energy_eV_per_atom": -3.294, "structure_is_from": "the Materials Project"}, {"formula": "Yb2O3", "space_group": "Ia-3", "share_of_atoms": 0.077, "formation_energy_eV_per_atom": -3.469, "structure_is_from": "the Materials Project"}], "energy_above_that_mixture_meV_per_atom": -79}, "structure": {"cell": {"a": 8.307}, "sites": [["Ba", "8c", 0.25, 0.25, 0.25], ["Yb", "4a", 0, 0, 0], ["Ir", "4b", 0.5, 0.5, 0.5], ["O", "24e", 0.2636, 0, 0]], "relaxed_in": "r²SCAN", "before_relaxation": {"source": "a calculated one from the Alexandria database", "space_group": "Fm-3m", "cell": {"a": 8.423}, "sites": [["Ba", "8c", 0.25, 0.25, 0.25], ["Yb", "4a", 0, 0, 0], ["Ir", "4b", 0.5, 0.5, 0.5], ["O", "24e", 0.2678, 0, 0]]}}, "notes_on_the_results": {"notes": ["Through its 12 O, Ba shares faces with 6 Ba, 4 Yb and 4 Ir, and corners with 12 Ba. Through its 6 O, Yb shares faces with 8 Ba, and corners with 6 Ir. Through its 6 O, Ir shares faces with 8 Ba, and corners with 6 Yb.", "The relaxed crystal is itself among the listed phases, one built by analogy with a form of Ba₂PrIrO₆.", "It has no gap, as the valence and conduction bands overlap, by at least 0.33 eV.", "With spin–orbit coupling it has no gap, as the valence and conduction bands, of both spins together, overlap by at least 0.24 eV. Without it there is none, as they overlap by at least 0.33 eV. The two overlaps come from different k-points, so a change in them needn't all be the coupling's.", "With an open 4f shell on Yb, the crystal may really have a gap: in our tests r²SCAN left none in NaYbS₂, to which HSE06 gave 2.2 eV."]}, "run_times": {"relaxation_and_ground_state": ["The learned potential PET-MAD, first guess at the structure, which DFT may not use (10 atoms): 10 s on 4 vCPUs (AMD EPYC).", "Our DFT code, r²SCAN single point, 13 runs (spin-polarised): from 22 s (10 atoms, 4×4×4 k-mesh) to 3.2 min (20 atoms, 54 k-points, light settings) on 4 vCPUs (Intel Xeon), summing to 15 min.", "Our DFT code, r²SCAN relaxation (10 atoms, 7×7×7 k-mesh, spin-polarised, 5 steps): 29 s on 16 vCPUs (AMD EPYC).", "Our DFT code, r²SCAN single point, 6 runs (light settings): from 9 s (10 atoms, 5×5×5 k-mesh) to 35 s (20 atoms, 64 k-points, spin-polarised) on 4 vCPUs (Intel Xeon), summing to 1.9 min.", "Our DFT code, r²SCAN single point, 5 runs (20 atoms, spin-polarised): from 10 s (64 k-points, light settings) to 28 s (338 k-points) on 16 vCPUs (Intel Xeon), summing to 76 s.", "Our DFT code, r²SCAN relaxation, 5 runs (spin-polarised): from 21 s (10 atoms, 7×7×7 k-mesh, 6 steps) to 54 s (20 atoms, 150 k-points, 6 steps) on 16 vCPUs, summing to 2.9 min.", "Our DFT code, r²SCAN single point with band energies, 4 runs (10 atoms, 676 k-points, spin-polarised): from 9 s (bands at 6 k-points) to 28 s (bands at 527 k-points) on 16 vCPUs, summing to 65 s.", "Our DFT code, r²SCAN single point with density of states (10 atoms, 5×5×5 k-mesh, 10×10×10 k-mesh for the density of states, spin-polarised): 20 s on 16 vCPUs (Intel Xeon).", "Our DFT code, r²SCAN+SOC single point with density of states (10 atoms, 5×5×5 k-mesh, 10×10×10 k-mesh for the density of states): 81 s on 16 vCPUs (Intel Xeon).", "Our DFT code, r²SCAN+SOC single point with band energies (10 atoms, 5×5×5 k-mesh, bands at 15 k-points): 39 s on 16 vCPUs (Intel Xeon).", "Together these used 3.3 vCPU-hours."]}}